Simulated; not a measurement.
{"formula": "Ag2AuSnSe4", "space_group": "I-42m", "property": "Mössbauer parameters", "of": {"nucleus": "119Sn"}, "method": {"name": "r²SCAN+rVV10", "program": "dft", "known_error": "In our tests its isomer shifts missed 27 measured ones by 0.12 mm/s on average, and its splittings were typically a quarter off, and too large for tin(II)."}, "notes": ["The parameters are for atoms at rest. Velocities are for the γ ray of 23.87 keV. The splitting has the sign of eQVzz, for the excited level's tabulated quadrupole moment Q of −132 mb (Stone, IAEA, INDC(NDS)-0833, 2021).", "The isomer shift is against CaSnO₃ or SnO₂, from the density at the nucleus by a straight line that is fitted to the measured shifts of 27 sites. How well it ranks similar crystals hasn't been tested.", "Spin–orbit coupling is left out, which can move the gradients at and beside Au and Sn. In our tests it moved some heavy elements' by next to nothing, and Bi's in Bi₂Se₃ by over half."], "structure": {"cell": {"a": 5.939, "c": 12.025}, "sites": [["Ag", "4d", 0, 0.5, 0.25], ["Au", "2a", 0, 0, 0], ["Sn", "2b", 0, 0, 0.5], ["Se", "8i", 0.2498, 0.2498, 0.1232]], "relaxed_in": "r²SCAN+rVV10", "starting_structure": "a calculated one from the Alexandria database"}, "values": {"sites": {"Sn": {"isomer_shift_mm_per_s": 1.84, "quadrupole_splitting_mm_per_s": 0.01, "Vzz_1e21_V_per_m2": -0.143, "asymmetry": 0, "Vzz_axis": "along c"}}}, "ground_state": {"method": "r²SCAN+rVV10", "program": "dft", "energy_above_hull_meV_per_atom": 104, "magnetic_order": "none"}, "notes_on_the_results": {"notes": ["By Löwdin's projections, Sn's valence shell holds 1.32 s and 2.02 p electrons, of which the p orbital along the axis of Vzz holds 0.68 electrons, and the two across it 0.67 each on average. These counts move charge from anions to cations, so they compare only between sites with like neighbours, and to about 0.03 electron. In our tests an imbalance of under 0.2 electron followed the gradient poorly. In a few test crystals an s electron was worth about +3.6 mm/s of shift, and a p electron −0.4."]}, "run_times": {"this_property": ["r²SCAN+rVV10 single point with electric field gradients, 2 runs (8 atoms): 25 s (2,025 k-points) and 25 s (972 k-points) on 16 vCPUs.", "r²SCAN+rVV10 single point (8 atoms, 392 k-points): 34 s on 4 vCPUs (AMD EPYC).", "Together these used 16 vCPU-minutes."]}}